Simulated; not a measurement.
{"formula": "CoS", "space_group": "P6_3/mmc", "property": "surface energy and work function", "of": {"face": "(1 1 -2 0)", "termination": "CoS, with CoS at 1.71 Å beneath it as cut"}, "method": {"name": "r²SCAN on a slab", "program": "dft", "known_error": "In our r²SCAN tests on four faces of Fe and Ni, work functions were 0.25 to 1.0 eV too low, and Fe's mean surface energy matched measurement; other magnets' are untested."}, "notes": ["The slab was started in the crystal's magnetic order, and no other was tried at the face.", "The surface stress is rough: in our test on one face of a metal, it went from 0.8 to 1.9 N/m with the mesh and the thickness.", "The moments are sizes, for each element's outermost atoms, however deep those lie. Each is within a sphere whose radius is about 0.4 of its atom's shortest bond, so a change in that bond at the face changes the value by that alone.", "The cut breaks 26.1 Co–S (2.35 Å) bonds per nm², for the two new faces together.", "The slab is bare and stoichiometric. A learned potential (PET-OMat) chose its cut and starting positions, from which r²SCAN relaxed it, with its middle held. A reconstruction may have been missed, and no other thickness was tried.", "The remaining notes are on the crystal's structure and ground state.", "A real form can lie above another if it is made at high pressure or temperature. DFT can also misrank two forms, as r²SCAN puts rutile above anatase, and hcp Co above bcc.", "A non-collinear magnetic order, of which none was calculated, may be lower.", "Without a U, r²SCAN can turn an insulating sulfide or selenide with moments into a metal, as r²SCAN did GaV₄S₈ in our tests, though most such metals had no gap in HSE06 either.", "r²SCAN can give a metal moments that are too large, or that the real one lacks, and can choose the wrong order."], "caution": "The crystal's structure or ground state is in some doubt; see the notes after the results.", "values": {"surface_energy_J_per_m2": 0.81, "work_function_eV": 5.35, "tensile_surface_stress_averaged_over_directions_N_per_m": 0.7, "outer_atoms_move_out_from_slab_middle_A": {"Co": {"least": -0.48, "greatest": -0.32}, "S": 0.24}, "moment_within_spheres_of_topmost_atoms_μB": {"Co": {"least": 0.82, "greatest": 1.58}}, "their_moment_within_spheres_in_the_crystal_μB": {"Co": 1.32}}, "measured": ["Measured on CoS (P63/mmc): work function 4.21 eV (powder, UPS)."], "structure": {"cell": {"a": 3.419, "c": 5.168}, "sites": [["Co", "2a", 0, 0, 0], ["S", "2c", "1/3", "2/3", 0.25]], "relaxed_in": "r²SCAN", "starting_structure": "a calculated one from the Materials Project", "slab": {"atoms": 32, "thickness_A": 13.6, "surface_cell": {"a": 5.17, "b": 5.93, "gamma": 90.0}}}, "ground_state": {"method": "r²SCAN", "program": "dft", "energy_above_hull_meV_per_atom": 139, "magnetic_order": "antiferromagnetic"}, "notes_on_the_results": {"notes": ["The remaining notes are on the crystal's structure and ground state.", "The crystal lies 139 meV per atom above another structure of this formula, one from our own calculations in space group F-43m.", "In its magnetic order, a distortion strains the crystal by up to 0.2% and shifts atoms by up to 0.02 Å, which is averaged out in the structure that is given."]}, "run_times": {"this_property": ["The learned potential PET-OMat, first guess at the structure, which DFT may not use (8 atoms): 7 s on 4 vCPUs (Intel Xeon).", "The learned potential PET-OMat, screening and relaxations of candidate slabs, 3 runs (at most 96 atoms): from 47 s (1 face) to 3.5 min (13 faces) on 16 vCPUs, summing to 6.5 min.", "r²SCAN relaxation in a fixed cell, 3 runs (spin-polarised, cell with vacuum): from 81 s (16 atoms, 77 k-points, 6 steps) to 12 min (40 atoms, 36 k-points, 13 steps) on 16 vCPUs (Intel Xeon), summing to 20 min.", "r²SCAN single point, 6 runs (spin-polarised): from 13 s (8 atoms, 2,090 k-points) to 4.4 min (40 atoms, 72 k-points, cell with vacuum) on 16 vCPUs (Intel Xeon), summing to 8.9 min.", "Together these used 9.4 vCPU-hours.", "These runs were for 3 cuts of its faces together."]}}